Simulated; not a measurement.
{"formula": "MoCr3", "space_group": "Fm-3m", "property": "Bader charges", "method": {"name": "r²SCAN, with Bader's analysis of the density", "program": "our DFT code", "known_error": "In our tests on over 100 crystals, our DFT code's and VASP's mean charges of an element differed by 0.01 e in the median, and by about 0.3 e at most, in perchlorates, where our DFT code's match a calculation with all the electrons."}, "notes": ["Sites are numbered by element in the order of the structure's list, and are given only where an element's atoms differ by 0.05 e or more.", "A Bader charge is not an oxidation state: in a salt it's usually smaller, and in an alloy it also counts how the atoms share the space.", "Our own script averages the atoms' charges, and gives any maximum of the density on a bond between two like atoms of a non-metal or metalloid to those atoms.", "Electrons between the atoms, as in an electride, count as an atom's unless the density has a maximum there.", "The remaining notes are on the crystal's structure and ground state.", "r²SCAN puts the magnetic metals Cr, Fe and Co too low in energy beside many of their compounds, so one that has been made can seem unstable, most of all where that element is among its competing phases.", "r²SCAN can give a metal moments that are too large, or that the real one lacks, and can choose the wrong order.", "r²SCAN's large moments on Cr made several metals' volumes over 5% too large in our tests."], "structure": {"cell": {"a": 5.998}, "sites": [["Mo", "4a", 0, 0, 0], ["Cr", "4b", 0.5, 0.5, 0.5], ["Cr", "8c", 0.25, 0.25, 0.25]], "relaxed_in": "r²SCAN", "starting_structure": "a calculated one from the Alexandria database"}, "values": {"mean_charges_e": {"Mo": -0.46, "Cr": 0.15}, "charges_of_unlike_sites_e": {"Cr1": 0.2, "Cr2": 0.13}, "mean_basin_volumes_Å3": {"Mo": 17.3, "Cr": 12.2}}, "ground_state": {"method": "r²SCAN", "program": "our DFT code", "energy_above_hull_meV_per_atom": 92, "magnetic_order": "ferrimagnetic"}, "run_times": {"this_property": ["Our DFT code, r²SCAN single point with Bader charges (4 atoms, 16×16×16 k-mesh, spin-polarised): 34 s on 4 vCPUs (AMD EPYC)."]}}